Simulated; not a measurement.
{"formula": "CaCuNpSe3", "space_group": "Cmcm", "property": "relaxed structure and formation energy", "method": {"name": "r²SCAN", "program": "dft", "known_error": "On compounds of Pa to Cm in our tests, with or without rVV10, it missed over 50 measured formation enthalpies by 0.07 to 0.08 eV per atom and 147 volumes by 2.2% on average."}, "notes": ["A learned potential took the relaxation's first steps, and DFT finished it. No distortion of lower symmetry was looked for, except any that an order of spins or orbitals brings, so the crystal may be unstable against one.", "The values with spin–orbit coupling rest on a further run, with no atom moved and the spins started along c. All the others leave it out. With Pa to Cm we haven't tested the coupling's effect on the formation energy against measurement, and it can differ much between functionals and between programs.", "The hull is built from a list of measured and predicted phases of these elements, in the same method. Most of those were relaxed by a learned potential and then loosely by DFT, which in a few left the potential's cell as it was.", "In our tests the cohesive energies of 22 transition metals missed by 0.4 eV per atom on average, and a compound carries its elements' errors in proportion.", "In our tests the cohesive energies of Th to Cm missed by up to 1 eV per atom.", "A label such as Se1 counts that element's sites, in the structure's order.", "The formation energy is relative to fcc Ca, fcc Cu, α-Np and trigonal Se.", "Our list of phases has no other structure of this formula, so none was compared.", "A partly filled 5f shell has several states in r²SCAN, and a calculation can end in one that is up to 0.1 eV per atom above the lowest, with another gap and another ranking of the magnetic orders.", "The moments on neptunium are the spins alone, without the orbital moment, which opposes the spin and is usually as large or larger. The real moments on neptunium, and their order, may be quite different, or they may vanish.", "Neptunium has no stable isotope, so this crystal is radioactive.", "Its two gaps alone don't show whether spin–orbit coupling has inverted the bands.", "With spin–orbit coupling a gap in r²SCAN is usually too narrow, unless the bands are inverted, so it needn't be nearer the real one than the gap without.", "r²SCAN can choose the wrong magnetic order, or give one to a crystal that really has none."], "caution": "Some of these results are doubtful; see the notes after them.", "structure": {"cell": {"a": 4.047, "b": 13.217, "c": 10.94}, "sites": [["Ca", "4c", 0, 0.2449, 0.25], ["Cu", "4c", 0, 0.5238, 0.25], ["Np", "4a", 0, 0, 0], ["Se", "4c", 0, 0.9129, 0.25], ["Se", "8f", 0, 0.3554, 0.5809]], "relaxed_in": "r²SCAN", "before_relaxation": {"source": "a calculated one from the Alexandria database", "space_group": "Cmcm", "cell": {"a": 4.027, "b": 13.263, "c": 10.773}, "sites": [["Ca", "4c", 0, 0.243, 0.25], ["Cu", "4c", 0, 0.5243, 0.25], ["Np", "4a", 0, 0, 0], ["Se", "4c", 0, 0.9136, 0.25], ["Se", "8f", 0, 0.3561, 0.5767]]}}, "values": {"formation_energy_eV_per_atom": -1.608, "energy_above_hull_meV_per_atom": 25, "cohesive_energy_eV_per_atom": 4.59, "band_gap_eV": 0.43, "gap_is_direct": false, "least_direct_gap_eV": 0.62, "density_g_per_cm3": 6.56, "volume_Å3_per_atom": 24.38, "magnetic_order": "ferromagnetic", "kind_of_order_is_decided_in_this_method": false, "net_moment_μB_per_formula_unit": 4.0, "formation_energy_with_spin_orbit_eV_per_atom": -1.573, "band_gap_with_spin_orbit_eV": 0.18, "dimensions_of_bonding": 3, "is_polar": false, "nearest_neighbours_Å": {"Cu–Se": 2.44, "Np–Se": 2.92, "Ca–Se": 3.0}, "neighbours": {"Ca": "6 Se (2 at 3.00 and 4 at 3.05 Å) [CaSe₆ trigonal prism]", "Cu": "4 Se (2 at 2.44 and 2 at 2.50 Å) [CuSe₄ tetrahedron, angles 98 to 113°]", "Np": "6 Se (4 at 2.92 and 2 at 2.97 Å) [NpSe₆ octahedron]", "Se1": "2 Cu at 2.50 Å (108° apart), 2 Np at 2.97 Å and 2 Ca at 3.00 Å", "Se2": "1 Cu at 2.44 Å, 2 Np at 2.92 Å and 2 Ca at 3.05 Å"}, "shortest_distances_of_other_pairs_Å": {"Cu–Np": 3.42, "Ca–Cu": 3.55}, "lowest_mixture_of_other_formulas": [{"formula": "Np2Se3", "space_group": "Pnma", "share_of_atoms": 0.417, "formation_energy_eV_per_atom": -1.964, "structure_is_by_analogy": true}, {"formula": "CaSe", "space_group": "Fm-3m", "share_of_atoms": 0.333, "formation_energy_eV_per_atom": -2.324, "structure_is_from": "the Materials Project"}, {"formula": "Cu3Se2", "space_group": "P-42_1m", "share_of_atoms": 0.208, "formation_energy_eV_per_atom": -0.191, "structure_is_from": "the Materials Project"}, {"formula": "Cu", "share_of_atoms": 0.042}], "energy_above_that_mixture_meV_per_atom": 25}, "notes_on_the_results": {"notes": ["Through its 6 Se, Ca shares faces with 2 Ca, edges with 3 Cu and 2 Np, and corners with 2 Cu and 8 Np. Through its 4 Se, Cu shares edges with 3 Ca and 4 Np, and corners with 2 Ca and 2 Cu (Cu–Se–Cu 108°). Through its 6 Se, Np shares edges with 2 Ca, 4 Cu and 2 Np, and corners with 8 Ca and 2 Np (Np–Se–Np 134°).", "The magnetic order is undecided, since the lowest states are too close to rank with confidence.", "The gap depends on the order: in r²SCAN and on the same k-points, another state, with opposed spins and no net moment, has a gap that is 0.37 eV wider.", "The band gap is indirect, from Γ to the zone-boundary point k = (0, 1, 0). Both edges of the gap belong to the majority spin. The least direct gap within one spin lies at the zone-boundary point k = (0, 1, 0). r²SCAN puts the filled 5f levels of neptunium too high and the empty ones too low, so the real gap may be much wider than r²SCAN's. Here k is in the reciprocal axes of the conventional cell."]}, "run_times": {"relaxation_and_ground_state": ["The learned potential PET-OMat, first guess at the structure, which DFT may not use (12 atoms): 8 s on 4 vCPUs (AMD EPYC).", "r²SCAN single point, 8 runs (spin-polarised): from 37 s (12 atoms, 48 k-points, light settings) to 5.8 min (24 atoms, 24 k-points, light settings) on 4 vCPUs (AMD EPYC), summing to 25 min.", "r²SCAN single point, 10 runs (spin-polarised): from 45 s (24 atoms, 24 k-points, light settings) to 11 min (48 atoms, 32 k-points, light settings) on 16 vCPUs (AMD EPYC), summing to 40 min.", "r²SCAN relaxation (12 atoms, 80 k-points, spin-polarised, 7 steps): 88 s on 16 vCPUs (AMD EPYC).", "r²SCAN single point with band energies, 2 runs (12 atoms, 160 k-points, spin-polarised): 2.4 min (bands at 8 k-points) and 2.7 min (bands at 99 k-points) on 16 vCPUs (AMD EPYC).", "r²SCAN single point with band energies (12 atoms, 48 k-points, bands at 12 k-points, spin-polarised): 2.7 min on 4 vCPUs (AMD EPYC).", "r²SCAN+SOC single point with band energies, 2 runs (12 atoms, 48 k-points): 4.0 min (bands at 12 k-points) and 6.1 min (with a search for the band edges over many further k-points) on 16 vCPUs (AMD EPYC).", "Together these used 17 vCPU-hours."]}}